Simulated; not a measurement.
{"formula": "Ta2WTe4Se2", "space_group": "P3m1", "property": "relaxed structure and formation energy", "method": {"name": "r²SCAN+rVV10", "program": "dft", "known_error": "On layered crystals in our tests, it missed measured formation enthalpies by 0.08 eV per atom and volumes by 1.9% on average. Its competing phases and elements may have used any of our builds. Put on one zero, their energies agreed within 0.13 meV per atom in nine of ten, but about one magnetic run in fifty ended in another state."}, "notes": ["A learned potential took the relaxation's first steps, and DFT finished it. No distortion of lower symmetry was looked for, except any that an order of spins or orbitals brings, so the crystal may be unstable against one.", "The values with spin–orbit coupling rest on a further run, with no atom moved and the spins started along c. All the others leave it out.", "The hull is built from a list of measured and predicted phases of these elements, in the same method. Most of those were relaxed by a learned potential and then loosely by DFT, which in a few left the potential's cell as it was.", "In our tests the cohesive energies of 22 transition metals missed by 0.4 eV per atom on average, and a compound carries its elements' errors in proportion.", "The states at the Fermi level are averaged over about 0.1 eV.", "A label such as Ta1 counts that element's sites, in the structure's order.", "The formation energy is relative to bcc Ta, bcc W, trigonal Te and trigonal Se.", "Our list of phases has no other structure of this formula, so none was compared.", "The magnetic orders were compared without spin–orbit coupling, which is strong on Ta, and can change which is lowest.", "r²SCAN+rVV10 can give a metal moments that are too large, or that the real one lacks, and can choose the wrong order."], "caution": "Some of these results are doubtful; see the notes after them.", "values": {"formation_energy_eV_per_atom": -0.389, "energy_above_hull_meV_per_atom": 105, "cohesive_energy_eV_per_atom": 4.89, "band_gap_eV": 0.0, "states_at_fermi_level_per_eV_per_atom": 0.28, "unenhanced_sommerfeld_coefficient_mJ_per_K2_per_mol_of_atoms": 0.65, "density_g_per_cm3": 8.67, "volume_Å3_per_atom": 25.82, "magnetic_order": "ferrimagnetic", "kind_of_order_is_decided_in_this_method": false, "net_moment_μB_per_formula_unit": 0.01, "formation_energy_with_spin_orbit_eV_per_atom": -0.38, "band_gap_with_spin_orbit_eV": 0.0, "states_at_fermi_level_with_spin_orbit_per_eV_per_atom": 0.53, "dimensions_of_bonding": 2, "is_polar": true, "nearest_neighbours_Å": {"W–Se": 2.59, "Ta–Te": 2.77}, "neighbours": {"Ta1 and Ta2": "6 Te at 2.77 to 2.78 Å and 6 Ta at 3.54 Å [TaTe₆ trigonal prism]", "W": "6 Se at 2.59 Å and 6 W at 3.54 Å [WSe₆ trigonal prism]", "Te1, Te2, Te3 and Te4": "3 Ta at 2.77 to 2.78 Å", "Se1 and Se2": "3 W at 2.59 Å"}, "lowest_mixture_of_other_formulas": [{"formula": "Ta3Te4Se2", "space_group": "Cm", "share_of_atoms": 0.5, "formation_energy_eV_per_atom": -0.598, "structure_is_from": "our own calculations"}, {"formula": "WTe2", "space_group": "Pmn2_1", "share_of_atoms": 0.333, "formation_energy_eV_per_atom": -0.115, "structure_is_from": "the Materials Project"}, {"formula": "TaSe2", "space_group": "P6_3/mmc", "share_of_atoms": 0.167, "formation_energy_eV_per_atom": -0.938, "structure_is_from": "the Materials Project"}], "energy_above_that_mixture_meV_per_atom": 105}, "structure": {"cell": {"a": 3.54, "c": 21.415}, "sites": [["Ta", "1a", 0, 0, 0], ["Ta", "1b", "1/3", "2/3", 0.3352], ["W", "1a", 0, 0, 0.6524], ["Te", "1a", 0, 0, 0.2478], ["Te", "1a", 0, 0, 0.4229], ["Te", "1b", "1/3", "2/3", 0.0874], ["Te", "1b", "1/3", "2/3", 0.9123], ["Se", "1b", "1/3", "2/3", 0.5782], ["Se", "1b", "1/3", "2/3", 0.7266]], "relaxed_in": "r²SCAN+rVV10", "before_relaxation": {"source": "a calculated one from the Alexandria database", "space_group": "P3m1", "cell": {"a": 3.548, "c": 22.475}, "sites": [["Ta", "1a", 0, 0, 0], ["Ta", "1b", "1/3", "2/3", 0.3265], ["W", "1a", 0, 0, 0.6484], ["Te", "1a", 0, 0, 0.2424], ["Te", "1a", 0, 0, 0.4113], ["Te", "1b", "1/3", "2/3", 0.0842], ["Te", "1b", "1/3", "2/3", 0.9152], ["Se", "1b", "1/3", "2/3", 0.5769], ["Se", "1b", "1/3", "2/3", 0.7199]]}}, "notes_on_the_results": {"notes": ["Through its 6 Te, each Ta shares edges with 6 Ta. Through its 6 Se, W shares edges with 6 W.", "The strongest bonds, judged by their lengths, form layers, and the shortest contact between those is Te–Se at 3.90 Å.", "The magnetic order is undecided, since the lowest states are too close to rank with confidence. Its opposed Ta moments are equal, as in an antiferromagnet, and it counts as ferrimagnetic only because no symmetry relates their sites.", "It has no gap, as the valence and conduction bands overlap, by at least 0.48 eV.", "With spin–orbit coupling it has no gap, as the valence and conduction bands, of both spins together, overlap by at least 0.54 eV. Without it there is none, as they overlap by at least 0.47 eV. The two overlaps come from different k-points, so a change in them needn't all be the coupling's. Spin–orbit coupling's change in the states at the Fermi level is so large that it may come from a sharp peak in the density of states, and is then unreliable.", "Spin–orbit coupling takes its largest spin moment from 0.39 to 0.24 μB."]}, "run_times": {"relaxation_and_ground_state": ["The learned potential PET-MAD, first guess at the structure, which DFT may not use (9 atoms): 16 s on 4 vCPUs (Intel Xeon).", "r²SCAN+rVV10 single point, 4 runs (9 atoms): from 9 s (200 k-points, light settings) to 17 s (49 k-points, spin-polarised) on 4 vCPUs (AMD EPYC), summing to 50 s.", "r²SCAN+rVV10 single point, 11 runs (spin-polarised, light settings): from 12 s (9 atoms, 288 k-points) to 2.5 min (36 atoms, 144 k-points) on 16 vCPUs (AMD EPYC), summing to 8.9 min.", "r²SCAN+rVV10 relaxation, 5 runs (spin-polarised): from 17 s (9 atoms, 225 k-points, 2 steps) to 38 s (18 atoms, 225 k-points, 2 steps) on 16 vCPUs (AMD EPYC), summing to 2.3 min.", "r²SCAN+rVV10 single point with band energies, 4 runs (9 atoms, 450 k-points, spin-polarised): from 19 s (bands at 15 k-points) to 73 s (bands at 350 k-points) on 16 vCPUs (AMD EPYC), summing to 2.4 min.", "r²SCAN+rVV10 single point with density of states (9 atoms, 144 k-points, 1,152-point k-mesh for the density of states, spin-polarised): 28 s on 16 vCPUs (AMD EPYC).", "r²SCAN+rVV10+SOC single point with density of states (9 atoms, 144 k-points, 1,152-point k-mesh for the density of states): 60 s on 16 vCPUs (AMD EPYC).", "r²SCAN+rVV10+SOC single point with band energies (9 atoms, 144 k-points, bands at 16 k-points): 25 s on 16 vCPUs (AMD EPYC).", "Together these used 4.2 vCPU-hours."]}}